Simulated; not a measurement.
{"molecule": "TaCl4(SMe)", "what": "How tetrachloro(methanethiolato)tantalum ionises, takes up an electron and breaks into ions, in the gas", "formula": "CH3Cl4STa", "ligands": {"SMe": "methanethiolato"}, "about": "Each species is calculated as one molecule in vacuum, in its lowest form found. Molecules are chosen to fill series, and some have never been made.", "series": ["The ions of TaCl4X, in the gas", "Ions by the loss of Cl from TaCl4X, in the gas", "Ions by the loss of X from TaCl4X, in the gas"], "method": {"program": "PySCF 2.15.1, with density fitting. Our own code converges most of its orbitals, by direct minimisation, moves the atoms, and does some of its sums in a faster order.", "structures": "Relaxed in ωB97X-D3(BJ) and def2-TZVP (def2-SVP on C and H past 12 atoms), with core potentials beyond Kr, and with diffuse s and p functions for an anion. Differences of its forces gave the harmonic vibrations. Hirshfeld's charges and spins rest on spherical, spin-restricted Hartree–Fock atoms in their ground configurations, with fractional fillings.", "search": "A neutral's shapes, conformers and spins were searched with the learned potential OrbMol-v2, and then with DFT. Each ion was relaxed in its likely spins, first in def2-SVP, from the neutral's structure, from forms that the potential proposed and, with up to 8 atoms, from stretched and bent ones. SMe⁺ also started with a hydrogen moved on to the radical's N, O or S. An ion is given in the lowest form that any start reached, even if its bonds changed. Other isomers weren't searched for, and may lie lower.", "energies": "Differences of single points on those structures, with all electrons and scalar relativity (X2C), in x2c-TZVPPall with diffuse s, p and d functions (on H, x2c-TZVPall with a diffuse s). Each electronic state is the lowest found in ωB97X-D3(BJ), and the other methods start from it. Open shells are unrestricted, and so is a singlet where that was found to lower it. The main method is ωB97M-V, whose VV10 term is added after convergence, and B2GP-PLYP is a double hybrid. Each species has the spin that is lowest in ωB97M-V, unless all three other functionals put another lower. PBE0, and r²SCAN more so, tend to spread a hole or an extra electron too widely, which makes such ions too stable. An anion counts only if it holds its electron, in ωB97M-V and at its own structure, since the energy of one that doesn't depends on the basis.", "CCSD(T)": "On BHandHLYP's determinant of the same state, in x2c-QZVPPall with diffuse s to f functions (on H, x2c-TZVPPall with diffuse s and p). The empty orbitals are cut to the natural ones with fillings over about 10⁻⁴, and MP2 adds the rest. The valence is correlated, with the outer core of groups 1 to 12 and the filled d shell of groups 13 and 14. It isn't extrapolated to a complete basis.", "shared_terms": "Every method's value includes the same spin–orbit shift, from two-component X2C with Boettger's screening, in a split-valence basis, with 30% exact and 70% non-collinear Slater exchange, whose spin part is scaled where a transition metal's spin would otherwise change. In tests that scaling itself lowered a state by up to 0.14 eV (2% of an ionisation energy), and which states had it isn't recorded. The shift can also miss much of a degenerate level's lowering, which matters most in small radicals of heavy metals. Adiabatic values and thresholds are for 0 K, with the same unscaled zero-point energies. Vertical ones have none. An affinity is positive where the anion lies below the neutral.", "neutrals_whose_search_was_refined_in_PBE0-D3(BJ)_in_dft": ["TaCl4(SMe)", "TaCl4", "SMe"]}, "checks_against_measurements": ["On 24 measured vertical ionisation energies of transition metals' compounds (d⁰ and d¹⁰ halides and oxides, metallocenes and two carbonyls), ωB97M-V is off by a mean of 0.22 eV (2.3%), which passes the limit of 5% that was set beforehand, as do its trends. It had no case like this one, so this counts as unchecked.", "On 23 measured adiabatic ionisation energies of transition metals' compounds (small oxides, carbonyls, Cp compounds and three monofluorides), ωB97M-V is off by a mean of 0.22 eV (2.9%), which passes the limit of 5% that was set beforehand, as do its trends. It had no case like this one, so this counts as unchecked.", "On 36 measured adiabatic electron affinities of transition metals' compounds (mostly oxides and carbonyls, with only two halides), ωB97M-V is off by a mean of 0.20 eV (9.8%), which passes the limit of 12% that was set beforehand, as do its trends. It had no case like this one, so this counts as unchecked.", "On 14 measured vertical detachment energies (two thirds of them of metal halides' closed-shell anions), ωB97M-V is off by a mean of 0.13 eV (2.7%), but that is too few to judge. It gave no value for 1 more. Its mean signed error is -2.0%, and its largest is 0.22 eV. Its differences between related molecules are 17% off, and 5 of the 5 that are clearly not zero have the right sign. The other methods' mean errors are PBE0-D3(BJ) 11.1% on 14, r²SCAN-D4 15.0% on 14, B2GP-PLYP-D3(BJ) 5.4% on 14, CCSD(T) 1.2% on 14.", "On 16 measured thresholds of dissociative ionisation (of halomethanes, three hydrides and three carbonyls), ωB97M-V is off by a mean of 0.25 eV (2.1%), which passes the limit of 3% that was set beforehand, as do its trends. It had no case like this one, so this counts as unchecked.", "Vertical affinities and the other thresholds have no check of their own."], "check_of_the_search": "120 of these molecules, of up to 25 atoms, were drawn at random and calculated again from other starts, with twice the search. Of 63 main-group ones, 59 kept their ionisation energies and adiabatic affinity within 0.05 eV (about 0.5% of an ionisation energy), and in 1 a value changed by over 0.2 eV or only one search found the ion. Of 57 with a transition metal, 54 kept their ionisation energies and adiabatic affinity within 0.05 eV (about 0.5% of an ionisation energy), and in none a value changed by over 0.2 eV or only one search found the ion.", "check_in_a_second_code": "Psi4 1.11 repeated ωB97M-V's single points for 56 small molecules drawn at random, from its own first guess and with no search for the electronic state. Of 99 adiabatic ionisation energies and affinities, 88 agree within 0.02 eV (about 0.2% of an ionisation energy, or 1% of an affinity), and 9 differ by over 0.1 eV. In 8 of those Psi4's total energies are the higher, as they would be if it stopped in a higher state. The median difference is 0.3 meV. ", "doubts": ["Some of these results are doubtful; see the notes after them."], "ionisation": {"vertical_ionisation_energy": {"eV": {"ωB97M-V": 9.76, "PBE0-D3(BJ)": 9.61, "r²SCAN-D4": 9.53, "B2GP-PLYP-D3(BJ)": 9.74, "CCSD(T)": 9.84}, "agreement": "They agree on its sign, and span 0.31 eV (3% of ωB97M-V's).", "of_which_eV": {"spin–orbit": 0.0}}, "adiabatic_ionisation_energy": {"eV": {"ωB97M-V": 8.77, "PBE0-D3(BJ)": 8.69, "r²SCAN-D4": 8.67, "B2GP-PLYP-D3(BJ)": 8.76, "CCSD(T)": 8.86}, "agreement": "They agree on its sign, and span 0.19 eV (2% of ωB97M-V's).", "of_which_eV": {"zero-point": -0.03, "spin–orbit": -0.01}}, "the_ion's_relaxation_from_the_neutral's_structure_in_ωB97M-V_eV": -0.95, "the_orbital_that_is_emptied_in_ωB97M-V": {"percent_on": {"S 3p": 74, "Cl 3p": 11, "Ta 5d": 7, "H 1s": 4}, "rms_radius_Å": 1.8, "without_that_electron_it_is_a": "doublet"}}, "attachment": {"vertical_electron_affinity": {"eV": {"ωB97M-V": 2.31, "PBE0-D3(BJ)": 2.15, "r²SCAN-D4": 2.0, "B2GP-PLYP-D3(BJ)": 2.05, "CCSD(T)": 2.16}, "agreement": "They agree on its sign, and span 0.31 eV (13% of ωB97M-V's).", "of_which_eV": {"spin–orbit": 0.05}}, "adiabatic_electron_affinity": {"eV": {"ωB97M-V": 2.62, "PBE0-D3(BJ)": 2.41, "r²SCAN-D4": 2.29, "B2GP-PLYP-D3(BJ)": 2.35, "CCSD(T)": 2.48}, "agreement": "They agree on its sign, and span 0.33 eV (13% of ωB97M-V's).", "of_which_eV": {"zero-point": 0.03, "spin–orbit": 0.03}}, "anion's_vertical_detachment_energy": {"eV": {"ωB97M-V": 2.86, "PBE0-D3(BJ)": 2.66, "r²SCAN-D4": 2.5, "B2GP-PLYP-D3(BJ)": 2.56, "CCSD(T)": 2.68}, "agreement": "They agree on its sign, and span 0.36 eV (13% of ωB97M-V's).", "of_which_eV": {"spin–orbit": 0.04}}, "the_ion's_relaxation_from_the_neutral's_structure_in_ωB97M-V_eV": -0.29, "the_extra_electron's_orbital_in_the_relaxed_anion_in_ωB97M-V": {"percent_on": {"Ta 5d": 70, "Cl 3p": 19, "beyond the free atoms' filled and partly filled shells": 7}, "rms_radius_Å": 1.8, "without_that_electron_it_is_a": "singlet"}}, "breaking": {"a_threshold_is": "The least energy that an electron has to bring, for two parts at rest in their lowest forms. An ion can appear later than that, since no barrier or rate of breaking is calculated, and attachment happens only at the molecule's resonances, which aren't calculated either. A negative threshold means that the step gives out energy. To break a bond into neutrals or an ion pair, an electron usually has to excite the molecule first, which can take several eV more than the energy given. Only the breaks that are listed were calculated, and another, such as one within a ligand or the loss of H2 or HX, may need less.", "breaks": [{"parts": [{"species": "TaCl3(SMe)", "name": "trichloro(methanethiolato)tantalum", "spins": {"TaCl3(SMe)": "doublet", "TaCl3(SMe)⁺": "singlet", "TaCl3(SMe)⁻": "triplet"}, "in_ωB97M-V_eV": {"adiabatic ionisation energy": 7.0, "adiabatic electron affinity": 1.62}}, {"species": "Cl", "name": "chlorine atom", "spins": {"Cl": "doublet", "Cl⁺": "triplet", "Cl⁻": "singlet"}, "in_ωB97M-V_eV": {"adiabatic ionisation energy": 12.99, "adiabatic electron affinity": 3.59}}], "thresholds": [{"bond dissociation energy at 0 K": "TaCl4(SMe) → TaCl3(SMe) + Cl", "eV": {"ωB97M-V": 3.54, "PBE0-D3(BJ)": 3.62, "r²SCAN-D4": 3.74, "B2GP-PLYP-D3(BJ)": 3.74, "CCSD(T)": 3.63}, "agreement": "They agree on its sign, and span 0.20 eV (6% of ωB97M-V's).", "of_which_eV": {"zero-point": -0.07, "spin–orbit": -0.07}}, {"dissociative ionisation": "e⁻ + TaCl4(SMe) → TaCl3(SMe)⁺ + Cl + 2 e⁻", "eV": {"ωB97M-V": 10.54, "PBE0-D3(BJ)": 10.53, "r²SCAN-D4": 10.57, "B2GP-PLYP-D3(BJ)": 10.53, "CCSD(T)": 10.55}, "agreement": "They agree on its sign, and span 0.04 eV (0% of ωB97M-V's).", "of_which_eV": {"zero-point": -0.04, "spin–orbit": -0.06}, "dissociation_energy_of_TaCl4(SMe)⁺_into_these_in_ωB97M-V_eV": 1.77}, {"dissociative ionisation": "e⁻ + TaCl4(SMe) → TaCl3(SMe) + Cl⁺ + 2 e⁻", "eV": {"ωB97M-V": 16.53, "PBE0-D3(BJ)": 16.59, "r²SCAN-D4": 16.77, "B2GP-PLYP-D3(BJ)": 16.63, "CCSD(T)": 16.53}, "agreement": "They agree on its sign, and span 0.24 eV (1% of ωB97M-V's).", "of_which_eV": {"zero-point": -0.07, "spin–orbit": -0.04}, "dissociation_energy_of_TaCl4(SMe)⁺_into_these_in_ωB97M-V_eV": 7.76}, {"dissociative attachment": "e⁻ + TaCl4(SMe) → TaCl3(SMe)⁻ + Cl", "eV": {"ωB97M-V": 1.92, "PBE0-D3(BJ)": 2.13, "r²SCAN-D4": 2.32, "B2GP-PLYP-D3(BJ)": 2.33, "CCSD(T)": 2.11}, "agreement": "They agree on its sign, and span 0.41 eV (21% of ωB97M-V's).", "of_which_eV": {"zero-point": -0.1, "spin–orbit": -0.09}, "dissociation_energy_of_TaCl4(SMe)⁻_into_these_in_ωB97M-V_eV": 4.54}, {"dissociative attachment": "e⁻ + TaCl4(SMe) → TaCl3(SMe) + Cl⁻", "eV": {"ωB97M-V": -0.04, "PBE0-D3(BJ)": 0.1, "r²SCAN-D4": 0.17, "B2GP-PLYP-D3(BJ)": 0.23, "CCSD(T)": 0.11}, "agreement": "They leave its sign open, as one is within 0.05 eV of zero, and span 0.27 eV.", "of_which_eV": {"zero-point": -0.07, "spin–orbit": -0.03}, "dissociation_energy_of_TaCl4(SMe)⁻_into_these_in_ωB97M-V_eV": 2.58}, {"ion pair": "e⁻ + TaCl4(SMe) → TaCl3(SMe)⁺ + Cl⁻ + e⁻", "eV": {"ωB97M-V": 6.96, "PBE0-D3(BJ)": 7.01, "r²SCAN-D4": 7.0, "B2GP-PLYP-D3(BJ)": 7.02, "CCSD(T)": 7.03}, "agreement": "They agree on its sign, and span 0.07 eV (1% of ωB97M-V's).", "of_which_eV": {"zero-point": -0.04, "spin–orbit": -0.02}}]}, {"parts": [{"species": "TaCl4", "name": "tantalum tetrachloride", "spins": {"TaCl4": "doublet", "TaCl4⁺": "singlet", "TaCl4⁻": "triplet"}, "in_ωB97M-V_eV": {"adiabatic ionisation energy": 7.26, "adiabatic electron affinity": 1.92}}, {"species": "SMe", "name": "methanethiyl radical", "spins": {"SMe": "doublet", "SMe⁺": "singlet", "SMe⁻": "singlet"}, "in_ωB97M-V_eV": {"adiabatic ionisation energy, to SMe⁺ (rearranged)": 7.86, "adiabatic electron affinity": 1.8}, "notes": ["SMe⁺ has 1 stretched or broken C–H bond (2.25 Å) and 1 new S–H contact at a bonding distance (1.35 Å).", "In the search's def2-SVP, the lowest form with the neutral's bonds is a triplet 1.2 eV higher, which may not be a minimum."]}], "thresholds": [{"bond dissociation energy at 0 K": "TaCl4(SMe) → TaCl4 + SMe", "eV": {"ωB97M-V": 2.6, "PBE0-D3(BJ)": 2.74, "r²SCAN-D4": 2.8, "B2GP-PLYP-D3(BJ)": 2.93, "CCSD(T)": 2.79}, "agreement": "They agree on its sign, and span 0.33 eV (13% of ωB97M-V's).", "of_which_eV": {"zero-point": -0.12, "spin–orbit": -0.04}}, {"dissociative ionisation": "e⁻ + TaCl4(SMe) → TaCl4⁺ + SMe + 2 e⁻", "eV": {"ωB97M-V": 9.86, "PBE0-D3(BJ)": 9.87, "r²SCAN-D4": 9.82, "B2GP-PLYP-D3(BJ)": 9.96, "CCSD(T)": 9.92}, "agreement": "They agree on its sign, and span 0.14 eV (1% of ωB97M-V's).", "of_which_eV": {"zero-point": -0.1, "spin–orbit": -0.03}, "dissociation_energy_of_TaCl4(SMe)⁺_into_these_in_ωB97M-V_eV": 1.09}, {"dissociative ionisation": "e⁻ + TaCl4(SMe) → TaCl4 + SMe⁺ (rearranged) + 2 e⁻", "eV": {"ωB97M-V": 10.46, "PBE0-D3(BJ)": 10.74, "r²SCAN-D4": 10.78, "B2GP-PLYP-D3(BJ)": 10.84, "CCSD(T)": 10.67}, "agreement": "They agree on its sign, and span 0.38 eV (4% of ωB97M-V's).", "of_which_eV": {"zero-point": -0.14, "spin–orbit": -0.03}, "dissociation_energy_of_TaCl4(SMe)⁺_into_these_in_ωB97M-V_eV": 1.69}, {"dissociative attachment": "e⁻ + TaCl4(SMe) → TaCl4⁻ + SMe", "eV": {"ωB97M-V": 0.68, "PBE0-D3(BJ)": 0.95, "r²SCAN-D4": 1.1, "B2GP-PLYP-D3(BJ)": 1.19, "CCSD(T)": 0.97}, "agreement": "They agree on its sign, and span 0.51 eV (75% of ωB97M-V's).", "of_which_eV": {"zero-point": -0.16, "spin–orbit": -0.07}, "dissociation_energy_of_TaCl4(SMe)⁻_into_these_in_ωB97M-V_eV": 3.3}, {"dissociative attachment": "e⁻ + TaCl4(SMe) → TaCl4 + SMe⁻", "eV": {"ωB97M-V": 0.8, "PBE0-D3(BJ)": 1.04, "r²SCAN-D4": 1.1, "B2GP-PLYP-D3(BJ)": 1.21, "CCSD(T)": 0.99}, "agreement": "They agree on its sign, and span 0.41 eV (51% of ωB97M-V's).", "of_which_eV": {"zero-point": -0.11, "spin–orbit": -0.03}, "dissociation_energy_of_TaCl4(SMe)⁻_into_these_in_ωB97M-V_eV": 3.42}, {"ion pair": "e⁻ + TaCl4(SMe) → TaCl4⁺ + SMe⁻ + e⁻", "eV": {"ωB97M-V": 8.06, "PBE0-D3(BJ)": 8.18, "r²SCAN-D4": 8.12, "B2GP-PLYP-D3(BJ)": 8.23, "CCSD(T)": 8.12}, "agreement": "They agree on its sign, and span 0.17 eV (2% of ωB97M-V's).", "of_which_eV": {"zero-point": -0.09, "spin–orbit": -0.01}}]}], "notes": ["In ωB97M-V the lowest dissociative ionisation here is e⁻ + TaCl4(SMe) → TaCl4⁺ + SMe + 2 e⁻, at 9.86 eV. It's the lowest in the other methods too.", "In ωB97M-V the lowest dissociative attachment here is e⁻ + TaCl4(SMe) → TaCl3(SMe) + Cl⁻, at -0.04 eV. It's the lowest in the other methods too."]}, "structures": [{"species": "TaCl4(SMe)", "spin": "singlet", "in_ωB97X-D3(BJ)": {"parts": [{"part": "Ta", "count": 1, "Hirshfeld_charge_e": 0.56}, {"part": "Cl", "count": 2, "distances_Å": {"Ta–Cl": 2.278}, "Hirshfeld_charge_e": -0.12}, {"part": "Cl", "count": 2, "distances_Å": {"Ta–Cl": 2.307}, "Hirshfeld_charge_e": -0.14}, {"part": "SMe", "count": 1, "distances_Å": {"Ta–S": 2.336}, "Hirshfeld_charge_e": -0.04}], "angles_degrees": {"Cl–Ta–Cl": [92, 121, 172], "Cl–Ta–S": [82, 90, 119]}, "zero_point_energy_eV": 1.236, "atoms_Å": "Ta 0.000 0.000 0.000; Cl -1.202 1.484 1.243; Cl 1.022 0.638 -1.933; Cl -1.881 -0.724 -1.124; Cl 1.913 0.424 1.227; C 1.501 -2.599 1.737; S 0.092 -2.240 0.656; H 1.434 -3.661 1.973; H 2.437 -2.393 1.225; H 1.440 -2.014 2.652"}}, {"species": "TaCl4(SMe)⁺", "spin": "doublet", "⟨S²⟩_in_ωB97M-V": 0.75, "starts_relaxed": {"by the learned potential": 23, "by DFT": 2}, "in_ωB97X-D3(BJ)": {"parts": [{"part": "Ta", "count": 1, "Hirshfeld_charge_e": 0.64, "Hirshfeld_spin": 0.01}, {"part": "Cl", "count": 2, "distances_Å": {"Ta–Cl": 2.229}, "Hirshfeld_charge_e": 0.01, "Hirshfeld_spin": 0.01}, {"part": "Cl", "count": 2, "distances_Å": {"Ta–Cl": 2.243}, "Hirshfeld_charge_e": 0.0, "Hirshfeld_spin": 0.03}, {"part": "SMe", "count": 1, "distances_Å": {"Ta–S": 2.658}, "Hirshfeld_charge_e": 0.36, "Hirshfeld_spin": 0.93}], "angles_degrees": {"Cl–Ta–Cl": [98, 99, 117, 118, 119], "Cl–Ta–S": [81, 83, 179]}, "zero_point_energy_eV": 1.202, "atoms_Å": "Ta 0.000 0.000 0.000; Cl -1.761 0.980 0.953; Cl 0.335 1.440 -1.672; Cl -0.367 -1.829 -1.244; Cl 1.983 0.225 1.017; C 0.908 -2.917 1.917; S -0.434 -1.748 1.955; H 0.588 -3.839 2.400; H 1.257 -3.097 0.900; H 1.723 -2.474 2.502"}}, {"species": "TaCl4(SMe)⁻", "spin": "doublet", "⟨S²⟩_in_ωB97M-V": 0.75, "starts_relaxed": {"by the learned potential": 23, "by DFT": 3}, "in_ωB97X-D3(BJ)": {"parts": [{"part": "Ta", "count": 1, "Hirshfeld_charge_e": 0.38, "Hirshfeld_spin": 0.76}, {"part": "Cl", "count": 2, "distances_Å": {"Ta–Cl": 2.342}, "Hirshfeld_charge_e": -0.25, "Hirshfeld_spin": 0.01}, {"part": "Cl", "count": 1, "distances_Å": {"Ta–Cl": 2.406}, "Hirshfeld_charge_e": -0.33, "Hirshfeld_spin": 0.07}, {"part": "Cl", "count": 1, "distances_Å": {"Ta–Cl": 2.42}, "Hirshfeld_charge_e": -0.32, "Hirshfeld_spin": 0.07}, {"part": "SMe", "count": 1, "distances_Å": {"Ta–S": 2.328}, "Hirshfeld_charge_e": -0.24, "Hirshfeld_spin": 0.08}], "angles_degrees": {"Cl–Ta–Cl": [89, 90, 130, 179], "Cl–Ta–S": [87, 94, 115]}, "zero_point_energy_eV": 1.202, "atoms_Å": "Ta 0.000 0.000 0.000; Cl -1.264 1.381 1.406; Cl 1.133 0.489 -1.990; Cl -1.981 -0.555 -1.249; Cl 1.986 0.596 1.246; C 1.503 -2.570 1.725; S 0.080 -2.236 0.642; H 1.475 -3.631 1.985; H 2.435 -2.340 1.213; H 1.445 -1.967 2.629"}}], "notes_on_the_results": {"doubts": ["The singlet of TaCl4⁻ lies too close to its triplet to be sure of its spin."]}, "run_times": ["ωB97X-D3(BJ) relaxations of a neutral species, with its vibrations, and its single points in four functionals and with spin–orbit coupling, and its ions at that structure, its Hartree–Fock orbitals and its dipole in small fields, in PySCF, 3 runs (5 to 10 atoms): 790 to 1,529 s each on 8 vCPUs (AMD EPYC, Intel Xeon).", "CCSD(T) in a quadruple-zeta basis, in PySCF, 12 runs (9 to 10 atoms): 480 to 12,301 s each on 32 vCPUs (AMD EPYC, Intel Xeon).", "search over the ions' shapes, conformers and spins, with the learned potential OrbMol-v2, 4 runs (5 to 10 atoms): 27 to 45 s each on 4 vCPUs (AMD EPYC).", "ωB97X-D3(BJ) relaxations of a cation, with its vibrations, and its single points in four functionals and with spin–orbit coupling, in PySCF, 3 runs (5 to 10 atoms): 286 to 1,813 s each on 8 vCPUs (AMD EPYC).", "ωB97X-D3(BJ) relaxations of an anion, with its vibrations, and its single points in four functionals and with spin–orbit coupling, in PySCF, 3 runs (5 to 10 atoms): 1,325 to 2,415 s each on 8 vCPUs (AMD EPYC, Intel Xeon).", "search over shapes, conformers and spins, with the learned potential OrbMol-v2 (9 atoms): 13 s on 4 vCPUs (AMD EPYC).", "ωB97X-D3(BJ) relaxations of a neutral species, with its vibrations, and its single points in four functionals and with spin–orbit coupling, and its ions at that structure, its Hartree–Fock orbitals and its dipole in small fields, in PySCF, 2 runs (1 to 5 atoms): 20 to 114 s each on 4 vCPUs (AMD EPYC).", "CCSD(T) in a quadruple-zeta basis, in PySCF, 6 runs (1 to 5 atoms): 6 to 41 s each on 4 vCPUs (AMD EPYC).", "ωB97X-D3(BJ) relaxations of a cation, with its vibrations, and its single points in four functionals and with spin–orbit coupling, in PySCF, 2 runs (1 to 5 atoms): 14 to 112 s each on 4 vCPUs (AMD EPYC).", "ωB97X-D3(BJ) relaxations of an anion, with its vibrations, and its single points in four functionals and with spin–orbit coupling, in PySCF, 2 runs (1 to 5 atoms): 13 to 72 s each on 4 vCPUs (AMD EPYC).", "CCSD(T) in a quadruple-zeta basis, in PySCF, 6 runs (5 atoms): 331 to 4,240 s each on 16 vCPUs (AMD EPYC, Intel Xeon)."]}